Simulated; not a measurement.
{"formula": "C14H22Cd2N6O12", "space_group": "P-1", "property": "refractive index and optical absorption", "method": {"name": "r²SCAN+rVV10 by independent particles, moved to HSE06's gap, without excitons, local fields, phonons or spin–orbit coupling", "program": "dft", "known_error": "In our tests on 54 crystals with direct gaps over 1.2 eV, it missed the refractive index measured below the gap by 3% on average, while Abbe numbers were about a quarter too high, and absorption near the edge was often only half the measured."}, "notes": ["Local fields would lower the index and the absorption most for light polarised perpendicular to its layers. In our tests on four layered semiconductors, that index less the one within the layers was 0.2 to 0.6 too high, so a large birefringence may be half the real one, and a small one many times too small or of the wrong sign.", "The nitrate ion also absorbs light near 4.1 eV, by an excitation within the ion, which a band gap leaves out (in water at 303 nm: Holliman et al., 2017, Sci. Rep. 7, 11105).", "Coordinates of k are in the reciprocal axes of the conventional cell.", "The remaining notes are on the crystal's structure and ground state.", "The gap in r²SCAN+rVV10 is typically 20 to 30% too narrow, by our tests."], "caution": "Some of these results are doubtful; see the notes after them.", "structure": {"cell": {"a": 7.528, "b": 7.725, "c": 9.6, "alpha": 82.01, "beta": 83.66, "gamma": 70.46}, "sites": [["Cd", "2i", 0.2162, 0.365, 0.1067], ["C", "2i", -0.0067, 0.7662, 0.4578], ["C", "2i", 0.0818, 0.9493, 0.0451], ["C", "2i", 0.1079, 0.6949, 0.6669], ["C", "2i", 0.1239, 0.7436, 0.0661], ["C", "2i", 0.1408, 0.2655, 0.4437], ["C", "2i", 0.3311, 0.7552, 0.4676], ["C", "2i", 0.4729, 0.5693, 0.4351], ["O", "2i", 0.013, 0.6713, 0.0265], ["O", "2i", 0.2705, 0.6437, 0.1273], ["O", "2i", 0.3291, 0.0734, 0.7533], ["O", "2i", 0.3694, 0.3584, 0.8921], ["O", "2i", 0.3995, 0.0353, 0.1541], ["O", "2i", 0.4686, 0.7757, 0.7907], ["N", "2i", 0.0674, 0.3106, 0.3135], ["N", "2i", 0.1496, 0.741, 0.5296], ["N", "2i", 0.4647, 0.9389, 0.796], ["H", "2i", 0.0092, 0.1954, 0.6542], ["H", "2i", 0.0547, 0.9979, 0.1498], ["H", "2i", 0.2062, 0.6669, 0.7474], ["H", "2i", 0.2105, 0.9772, 0.0015], ["H", "2i", 0.2833, 0.258, 0.4576], ["H", "2i", 0.3033, 0.85, 0.371], ["H", "2i", 0.3842, 0.8175, 0.5422], ["H", "2i", 0.3567, 0.2614, 0.8424], ["H", "2i", 0.4169, 0.5127, 0.3582], ["H", "2i", 0.4021, 0.402, 0.6178], ["H", "2i", 0.5057, 0.341, 0.8872]], "relaxed_in": "r²SCAN+rVV10", "starting_structure": "a measured one from the Crystallography Open Database"}, "values": {"refractive_index_at_long_wavelengths": 1.66, "electronic_permittivity": 2.76, "refractive_index_at_589_nm": 1.68, "refractive_index_at_589_nm_by_polarisation": {"at 43° from c": 1.61, "at 38° from b": 1.66, "at 22° from a": 1.77}, "birefringence_at_long_wavelengths": 0.147, "birefringence_at_589_nm": 0.158, "abbe_number": 42, "onset_of_direct_absorption_at_1_per_μm_eV": 5.79, "onset_above_band_gap_eV": 1.13, "onset_of_direct_absorption_at_10_per_μm_eV": 6.08, "direct_absorption_at_589_nm_per_μm": 0, "efficiency_of_an_ideal_solar_cell_0.5_μm_thick_by_direct_absorption_percent": 0.0}, "ground_state": {"method": "r²SCAN+rVV10", "program": "dft", "energy_above_hull_meV_per_atom": 285, "magnetic_order": "none"}, "notes_on_the_results": {"notes": ["Every transition is moved up by 0.96 eV, which makes the least direct gap 4.70 eV, as in HSE06. The band gap in HSE06 is 4.66 eV, and without phonons nothing is absorbed between the two.", "The transition across r²SCAN+rVV10's least direct gap, at a point near k = (−0.02, 0.21, 0.36), is weak: its Kane energy 2|p|²/m is 0.02 eV, as a mean over polarisations. The first transition at that point whose mean Kane energy is 1 eV or more lies 1.60 eV higher.", "Direct absorption that is under 1 per μm, but can still matter in a thick piece, begins at the least direct gap of 4.70 eV.", "Some polarisation reaches 1 per μm at 4.71 eV, but from 4.82 to 5.26 eV none does, and only at 6.01 eV do they all. The first polarisation lies at 48° from c and the last at 25° from c, 55° apart. In between, the strongest absorption falls back to 0.13 per μm, at 5.06 eV.", "Up to 12 eV, the mean ε₂, smoothed, has peaks of 3.1 at 6.7 eV, 2.2 at 7.9 eV and 1.4 at 10.2 eV.", "A weaker band lies below the main absorption, and the onset at 1 per μm may be either's.", "The onsets share the error of HSE06's gap. In our tests on crystals other than halides to which it gave 4 to 6 eV, HSE06 missed 14 measured band gaps by 0.4 eV on average, nearly always too narrow, and 28 edges of absorption by as much, either way.", "The remaining notes are on the crystal's structure and ground state.", "Its volume ends 6% smaller than in the measured structure from which it began. The calculation leaves out thermal and zero-point expansion."]}, "run_times": {"this_property": ["HSE06 single point with band energies (56 atoms, 12 k-points, bands at 7 k-points): 59 s on 16 vCPUs (AMD EPYC).", "r²SCAN+rVV10 single point with independent-particle optics, 2 runs (56 atoms, 48 k-points): 37 s (1 k-point for the optics, 83 empty bands) and 8.4 min (130 empty bands) on 16 vCPUs (AMD EPYC).", "Together these used 2.7 vCPU-hours."]}}